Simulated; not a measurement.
{"formula": "KAl(BH4)4", "space_group": "Fddd", "property": "Seebeck coefficient against doping and temperature", "of": {"carriers": "electrons"}, "method": {"name": "Boltzmann equation at a constant relaxation time, on HSE06's bands with spin–orbit coupling, as our own script fitted them to its levels and r²SCAN's", "program": "The DFT code and BoltzTraP2 26.3.1", "known_error": "In our only tests with gaps over 1 eV in r²SCAN, on three oxides and TiCoSb, whose gaps reach 2.2 eV, it fell short of all 14 measured coefficients, typically by a third."}, "notes": ["BoltzTraP2 interpolated the bands from 119 k-points that symmetry leaves distinct, and misses further points near the edges by about 4 meV.", "Each mass is that of one parabolic band with as many electrons and the same conductivity or Seebeck coefficient.", "The values without an axis are for grains of all orientations side by side.", "While one sign of carrier conducts, the coefficient depends on how the relaxation time changes with energy, and not on its length. The second set of values has scattering in proportion to the density of states, which in doped crystals missed measurements by more, nearly always falling short, and sometimes had the wrong sign.", "The highest power factor is sought among the dopings of 10¹⁷ to 10²¹ per cm³ that give the coefficient the carriers' own sign, and leave the Fermi level within 0.5 eV of the gap.", "Doping only moves the Fermi level in the static crystal's bands, which is crude at 10²¹ per cm³. Phonon drag and polarons are left out, and whether the crystal can be so doped or so heated isn't calculated.", "The remaining notes are on the crystal's structure and ground state.", "The gap in r²SCAN is typically 20 to 30% too narrow, by our tests."], "values": {"net_doping_per_cm3": [1e+18, 1e+19, 1e+20, 1e+21], "seebeck_coefficient_microvolt_per_K": {"300 K": [-626, -428, -236, -82], "600 K": [-713, -514, -318, -134], "900 K": [-756, -557, -360, -167]}, "seebeck_coefficient_with_scattering_by_density_of_states_microvolt_per_K": {"300 K": [-571, -373, -184, -45], "600 K": [-660, -462, -266, -96], "900 K": [-712, -514, -317, -134]}, "seebeck_coefficient_by_axis_microvolt_per_K": {"a": {"300 K": [-622, -424, -231, -78], "600 K": [-708, -510, -314, -133], "900 K": [-754, -556, -359, -168]}, "b": {"300 K": [-649, -451, -258, -93], "600 K": [-725, -527, -329, -133], "900 K": [-754, -556, -358, -157]}, "c": {"300 K": [-622, -424, -232, -81], "600 K": [-711, -513, -317, -135], "900 K": [-756, -558, -361, -170]}}, "conductivity_over_relaxation_time_1e18_per_ohm_m_s": {"300 K": [0.02, 0.2, 2.0, 18], "600 K": [0.018, 0.18, 1.8, 16], "900 K": [0.016, 0.16, 1.5, 14]}, "conductivity_over_relaxation_time_by_axis_1e18_per_ohm_m_s": {"a": {"300 K": [0.021, 0.21, 2.1, 17], "600 K": [0.018, 0.18, 1.7, 15], "900 K": [0.015, 0.15, 1.5, 14]}, "b": {"300 K": [0.0092, 0.092, 0.94, 11], "600 K": [0.0095, 0.095, 0.95, 9.2], "900 K": [0.0085, 0.085, 0.84, 7.8]}, "c": {"300 K": [0.031, 0.31, 3.0, 26], "600 K": [0.027, 0.27, 2.6, 23], "900 K": [0.023, 0.23, 2.3, 21]}}, "fermi_level_above_the_conduction_band_bottom_eV": {"300 K": [-0.12, -0.06, 0.0, 0.12], "600 K": [-0.31, -0.19, -0.06, 0.09], "900 K": [-0.51, -0.33, -0.15, 0.06]}, "conductivity_mass_in_electron_masses": {"300 K": [1.4, 1.4, 1.4, 1.6], "600 K": [1.6, 1.6, 1.6, 1.8], "900 K": [1.8, 1.8, 1.8, 2.0]}, "seebeck_mass_in_electron_masses": {"300 K": [2.8, 2.8, 2.8, 2.9], "600 K": [2.7, 2.7, 2.7, 2.6], "900 K": [2.5, 2.5, 2.5, 2.4]}, "highest_power_factor_over_relaxation_time_1e10_W_per_m_K2_s": {"300 K": 14, "600 K": 30, "900 K": 39}, "doping_at_that_power_factor_per_cm3": {"300 K": 4e+20, "600 K": 7e+20, "900 K": 9e+20}, "seebeck_coefficient_at_that_power_factor_microvolt_per_K": {"300 K": -137, "600 K": -166, "900 K": -176}, "gap_of_these_bands_eV": 7.95}, "structure": {"origin_choice": 2, "cell": {"a": 9.733, "b": 12.135, "c": 14.653}, "sites": [["K", "8a", 0.125, 0.125, 0.125], ["Al", "8b", 0.125, 0.125, 0.625], ["B", "32h", 0.0233, 0.3074, 0.9774], ["H", "32h", 0.0149, 0.0469, 0.8049], ["H", "32h", 0.013, 0.3437, 0.7914], ["H", "32h", 0.0535, 0.0003, 0.6787], ["H", "32h", 0.1116, 0.279, 0.2909]], "relaxed_in": "r²SCAN", "starting_structure": "a calculated one from the Materials Project"}, "ground_state": {"method": "r²SCAN", "program": "dft", "energy_above_hull_meV_per_atom": 0, "magnetic_order": "none"}, "notes_on_the_results": {"notes": ["The bands are r²SCAN's, corrected by a fit to HSE06's own levels at 38 k-points. Near the edges the fit misses a point that is left out of it by about 7 meV, on average.", "The bands have a gap of 7.95 eV, against a gap of 7.11 eV in r²SCAN with spin–orbit coupling.", "Within 0.3 eV of their bottom, the conduction bands have minima at the zone-boundary point k = (0, 1, 0) (one valley, shared by 2 bands). Here k is in the reciprocal axes of the conventional cell. Valleys with a barrier of under 15 meV between them count as one."]}, "run_times": {"this_property": ["r²SCAN+SOC single point with band energies, 4 runs (44 atoms, 3×3×3 k-mesh): from 14 s (bands at 7 k-points) to 46 s (bands at 124 k-points) on 16 vCPUs, summing to 1.8 min.", "Gaussian-process model of a hybrid's correction to the bands, 3 runs: 2 s each on 4 vCPUs (AMD EPYC), summing to 6 s.", "HSE06+SOC single point with band energies, 2 runs (44 atoms, 16 k-points, light settings): 2.9 min (bands at 18 k-points) and 3.2 min (bands at 13 k-points) on 16 vCPUs (Intel Xeon).", "BoltzTraP2, band interpolation and Boltzmann transport (44 atoms, 22 bands, 119 irreducible k-points): 7 s on 4 vCPUs (AMD EPYC).", "BoltzTraP2, band interpolation and search for valleys (44 atoms, 22 bands, 119 irreducible k-points): 4 s on 4 vCPUs (AMD EPYC).", "Together these used 2.1 vCPU-hours."]}}